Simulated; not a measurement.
{"material": "amorphous HfAl₂O₅", "defect": "interstitial C", "method": "These results are calculated by density functional theory, in the hybrid HSE06 unless a key names another functional. The film is modelled by 6 periodic cells, with no surface, which were chosen from 8 for a low energy and a wide gap. First the learned potential PET-MAD-S 1.6 quenched them from the melt at about 70 K/ps, with springs to keep hot anions from pairing. r²SCAN then aged each by keeping whichever of over 100 local disturbances lowered it, and r²SCAN+rVV10 relaxed it to zero stress. Plain r²SCAN then relaxed its atoms once more. Each site is a random hollow of a cell. The film only relaxes about the defect, and isn't melted or annealed with it, so an impurity that was there during growth may be bonded otherwise. The search can move the defect by a bond or more, and to another place at each charge. Our plane-wave PAW DFT code relaxed each charge at fixed volume and spin, first in r²SCAN (500 eV) from distorted starts and from the neighbouring charges' structures, and then in HSE06 (450 eV) from the best of those, at the k-point (¼, ¼, ¼), with Γ too for the band edges. Spin–orbit coupling and zero-point motion are left out. Charged cells have Kumagai and Oba's correction, and vertical levels that of Gake et al., both in our own code, with the film's dielectric constants from perturbation theory in r²SCAN, at Γ in one to three of its cells.", "known_error": "In our tests, mostly on vacancies, H and main-group guests in oxides and nitrides, a site's thermodynamic level in HSE06 moved by 0.05 eV in VASP at the same structures (root mean square), by 0.2 in a cell four times as large, and by 0.2 with 60% more starts, which moved a mean of six sites by 0.1. Most hardly moved, and a few by 1 eV or more. Those starts moved HSE06's vertical levels by 0.4 eV, and formation energies in both HSE06 and r²SCAN by 0.2, apart from two sites in Si₃N₄. Where we compared them, HSE06's gaps of such cells lay from about 1.5 eV under measured ones (SiO₂ and AlN) to about 1 over (Nb₂O₅), so whether a level near an edge is in a real film's gap isn't settled.", "check_against_measurements": "In HSE06, eleven vertical levels in amorphous oxides were 0.9 eV from measured absorption, photoemission and detrapping energies (root mean square), which misses our bar of 0.6, though an absorption also has the attraction that these leave out. The error in a change was 1.2 eV, against 2.1 for predicting none. HSE06's thermodynamic levels in two silicate glasses failed against redox potentials in melts: under 80% of pairs were in order, and changes were worse than predicting none. A melt compensates each charge and these cells don't, and the errors follow the defect's charge, by about 1 eV for each unit.", "definitions": "A level is the Fermi level at which two relaxed charges are equal in energy, whatever barrier lies between them. A vertical level keeps the atoms of its first charge, and has no attraction between electron and hole. Each method's edges are its own highest filled and lowest empty levels of the same cell with nothing added. They can be tail states, and they and the film's own traps can lie on the miscoordinated atoms that a fast quench leaves. U is the level at which a charge gains an electron less that at which it loses one. It is given only at sites where every carrier is on or beside the defect, and the spin on the C changes in both steps with no bond between anions made or broken, so its mean needn't be the difference of the mean levels. A carrier counts as spread if under about half of it lies in a sphere of 15 atoms' volume. So small a cell can't hold a shallow, hydrogen-like state. A state with no unpaired electron is spin-restricted. Each method has its own state of each charge, which is the lowest that it found, except that one with a spread carrier has to be 0.7 eV lower to count, and one with a carrier trapped elsewhere 0.5 eV. Charges that weren't tried can be lower, as the film itself can trap further carriers. A bond is any contact within 0.45 Å of the covalent radii's sum that no third atom bridges at over 80°. Formation energies have the Fermi level at the method's own valence edge, and exchange atoms with graphite. They leave out what the glass itself gained, where undoing the defect shows a gain. If the C held all the change, its formal valence would be the charge. An atom's spin or share is that in its Voronoi cell.", "charges_tried": ["+4", "+3", "+2", "+1", "0", "−1", "−2", "−3", "−4"], "site": "2 of 6", "place_angstrom": [2.54, 3.63, 0.53], "the_host_cells_atoms_by_number_of_bonds_in_r2scan": {"Al": {"4": 13, "5": 8, "6": 7}, "Hf": {"6": 6, "7": 7, "8": 1}, "O": {"2": 2, "3": 49, "4": 19}}, "structure_before_relaxing_made_from_the_r2scan_host": {"lattice_angstrom": [[10.732, -0.236, -0.228], [-0.23, 10.615, 0.02], [-0.227, 0.023, 10.949]], "positions_angstrom": {"Al1": [4.7, 9.43, 9.65], "Al2": [2.92, 1.14, 8.83], "Al3": [5.49, 3.4, 0.52], "Al4": [5.31, 6.59, 3.25], "Al5": [2.24, 4.52, 8.93], "Al6": [5.73, 9.26, 7.14], "Al7": [6.22, 8.2, 0.74], "Al8": [2.58, 7.55, 4.81], "Al9": [5.25, 9.54, 4.17], "Al10": [9.05, 7.23, 0.06], "Al11": [7.95, 2.32, 3.15], "Al12": [4.5, 2.11, 3.25], "Al13": [7.86, 7.38, 3.32], "Al14": [5.04, 6.18, 6.59], "Al15": [5.91, 1.43, 9.15], "Al16": [9.43, 2.27, 7.7], "Al17": [-0.6, 1.37, 5.15], "Al18": [4.65, 0.27, 1.13], "Al19": [2.67, 4.89, 3.55], "Al20": [5.08, 3.78, 8.22], "Al21": [10.55, 3.86, 3.59], "Al22": [0.62, 2.43, 10.45], "Al23": [8.09, 4.91, 1.52], "Al24": [1.06, 1.83, 2.57], "Al25": [8.66, 4.99, 9.36], "Al26": [5.43, 4.01, 4.84], "Al27": [6.66, 6.83, 8.88], "Al28": [0.74, 5.28, 6.14], "Hf29": [8.53, -0.19, 9.1], "Hf30": [0.55, 10.45, 7.16], "Hf31": [2.9, 3.01, 6.3], "Hf32": [6.69, 1.67, 5.87], "Hf33": [3.79, 6.57, 0.07], "Hf34": [2.6, 7.97, 8.03], "Hf35": [10.46, 7.96, 4.89], "Hf36": [9.47, 9.7, 1.72], "Hf37": [1.23, 9.52, 10.48], "Hf38": [2.37, 10.08, 3.18], "Hf39": [0.43, 5.35, 0.76], "Hf40": [8.85, 2.06, 0.38], "Hf41": [9.8, 7.6, 8.19], "Hf42": [8.47, 5.2, 6.17], "O43": [7.37, 1.32, 10.04], "O44": [5.61, 3.12, 9.79], "O45": [8.56, 1.0, 2.12], "O46": [9.34, 3.96, -0.15], "O47": [6.26, 10.12, 8.63], "O48": [1.96, 6.53, 0.77], "O49": [9.52, 6.05, 1.44], "O50": [4.96, 7.33, 1.59], "O51": [9.13, 8.64, 3.42], "O52": [10.24, 9.81, 8.72], "O53": [1.07, 6.51, 4.94], "O54": [5.51, 7.72, 10.0], "O55": [2.69, 1.59, 3.19], "O56": [4.2, 3.96, 3.42], "O57": [10.38, 6.22, 6.79], "O58": [1.9, 4.11, 4.96], "O59": [4.45, 4.78, 0.48], "O60": [4.18, 9.16, 7.9], "O61": [0.35, -0.11, 5.1], "O62": [10.02, 4.21, 5.24], "O63": [8.95, 3.92, 7.9], "O64": [4.89, 0.15, 2.99], "O65": [1.16, 4.1, 10.24], "O66": [5.64, 5.45, 8.22], "O67": [8.44, 1.53, 4.71], "O68": [5.61, 9.82, 0.44], "O69": [3.46, 6.46, 3.61], "O70": [-0.24, 8.7, 0.62], "O71": [7.01, 5.95, 2.56], "O72": [1.09, 4.65, 2.64], "O73": [3.33, 3.12, 8.55], "O74": [2.4, 1.25, 7.08], "O75": [1.44, 8.68, 6.45], "O76": [8.18, 8.29, 9.41], "O77": [8.15, 6.2, 7.97], "O78": [7.16, 3.35, 1.19], "O79": [6.3, 2.51, 3.73], "O80": [7.91, 8.2, 1.21], "O81": [7.03, 3.76, 5.82], "O82": [9.57, 8.8, 6.56], "O83": [0.73, 0.12, 2.37], "O84": [0.29, 2.5, 1.15], "O85": [4.73, 2.02, 1.36], "O86": [9.45, 0.06, -0.01], "O87": [5.92, 10.25, 5.67], "O88": [3.42, 6.95, 6.39], "O89": [2.99, 6.09, 9.05], "O90": [5.65, 2.14, 7.56], "O91": [9.93, 6.18, 9.88], "O92": [-0.16, 1.77, 6.82], "O93": [1.49, 4.33, 7.38], "O94": [4.53, 2.18, 5.2], "O95": [6.24, 8.18, 3.67], "O96": [9.89, 1.83, 9.33], "O97": [4.4, 0.63, 9.7], "O98": [8.98, 3.76, 2.75], "O99": [2.82, 10.04, 1.22], "O100": [1.99, 10.06, 8.61], "O101": [8.11, 1.12, 7.39], "O102": [6.15, 7.59, 7.14], "O103": [7.46, 5.95, 10.43], "O104": [1.76, 1.18, 10.21], "O105": [3.13, 8.56, 10.18], "O106": [1.31, 8.53, 3.74], "O107": [0.9, 7.92, 9.18], "O108": [0.13, 2.37, 3.92], "O109": [3.63, 9.02, 4.52], "O110": [5.69, 5.81, 4.9], "O111": [8.69, 6.62, 4.74], "O112": [4.43, 4.34, 6.48], "C113": [2.54, 3.63, 0.53]}}, "gap_in_hse06_ev": 5.89, "gap_in_r2scan_ev": 4.81, "levels": [{"charges": "+4/+3", "above_valence_edge_in_hse06_ev": 3.72, "below_conduction_edge_in_hse06_ev": 2.16, "above_valence_edge_in_r2scan_ev": 2.77}, {"charges": "+3/+2", "above_valence_edge_in_hse06_ev": 1.47, "below_conduction_edge_in_hse06_ev": 4.42, "above_valence_edge_in_r2scan_ev": 0.58}, {"charges": "+2/+1", "above_valence_edge_in_hse06_ev": 3.63, "below_conduction_edge_in_hse06_ev": 2.26, "above_valence_edge_in_r2scan_ev": 2.74}, {"charges": "+1/0", "above_valence_edge_in_hse06_ev": 3.98, "below_conduction_edge_in_hse06_ev": 1.9, "above_valence_edge_in_r2scan_ev": 3.11}, {"charges": "0/−1", "above_valence_edge_in_hse06_ev": 3.75, "below_conduction_edge_in_hse06_ev": 2.14, "above_valence_edge_in_r2scan_ev": 2.72}, {"charges": "−1/−2", "above_valence_edge_in_hse06_ev": 3.94, "below_conduction_edge_in_hse06_ev": 1.95, "above_valence_edge_in_r2scan_ev": 3.18}, {"charges": "−2/−3", "above_valence_edge_in_hse06_ev": 4.62, "below_conduction_edge_in_hse06_ev": 1.27, "above_valence_edge_in_r2scan_ev": 3.74, "notes_on_hse06": ["Here neither charge is the lowest anywhere in the gap."]}, {"charges": "−3/−4", "above_valence_edge_in_hse06_ev": 3.09, "below_conduction_edge_in_hse06_ev": 2.8, "above_valence_edge_in_r2scan_ev": 2.34}, {"charges": "+4/+2", "above_valence_edge_in_hse06_ev": 2.6, "below_conduction_edge_in_hse06_ev": 3.29, "above_valence_edge_in_r2scan_ev": 1.68}, {"charges": "+1/−1", "above_valence_edge_in_hse06_ev": 3.87, "below_conduction_edge_in_hse06_ev": 2.02, "above_valence_edge_in_r2scan_ev": 2.91}, {"charges": "−2/−4", "above_valence_edge_in_hse06_ev": 3.86, "below_conduction_edge_in_hse06_ev": 2.03, "above_valence_edge_in_r2scan_ev": 3.04}, {"charges": "−1/−4", "above_valence_edge_in_hse06_ev": 3.88, "below_conduction_edge_in_hse06_ev": 2.0, "above_valence_edge_in_r2scan_ev": 3.09}], "vertical_levels": [{"from_charge": "+3", "to_charge": "+4", "above_valence_edge_in_hse06_ev": 1.09, "below_conduction_edge_in_hse06_ev": 4.79}, {"from_charge": "+3", "to_charge": "+2", "above_valence_edge_in_hse06_ev": 5.56, "below_conduction_edge_in_hse06_ev": 0.33}, {"from_charge": "+2", "to_charge": "+1", "above_valence_edge_in_hse06_ev": 5.32, "below_conduction_edge_in_hse06_ev": 0.57}, {"from_charge": "+1", "to_charge": "+2", "above_valence_edge_in_hse06_ev": 1.49, "below_conduction_edge_in_hse06_ev": 4.4}, {"from_charge": "+1", "to_charge": "0", "above_valence_edge_in_hse06_ev": 5.7, "below_conduction_edge_in_hse06_ev": 0.19}, {"from_charge": "0", "to_charge": "+1", "above_valence_edge_in_hse06_ev": 1.78, "below_conduction_edge_in_hse06_ev": 4.1}, {"from_charge": "−1", "to_charge": "0", "above_valence_edge_in_hse06_ev": 1.92, "below_conduction_edge_in_hse06_ev": 3.96}, {"from_charge": "−1", "to_charge": "−2", "above_valence_edge_in_hse06_ev": 5.78, "below_conduction_edge_in_hse06_ev": 0.1}, {"from_charge": "−2", "to_charge": "−1", "above_valence_edge_in_hse06_ev": 2.11, "below_conduction_edge_in_hse06_ev": 3.77}, {"from_charge": "−3", "to_charge": "−2", "above_valence_edge_in_hse06_ev": 0.72, "below_conduction_edge_in_hse06_ev": 5.17}, {"from_charge": "−3", "to_charge": "−4", "above_valence_edge_in_hse06_ev": 4.43, "below_conduction_edge_in_hse06_ev": 1.46}, {"from_charge": "−4", "to_charge": "−3", "above_valence_edge_in_hse06_ev": 1.88, "below_conduction_edge_in_hse06_ev": 4.01}], "u_by_charge_in_hse06_ev": {"+3": -2.25, "+2": 2.16, "+1": 0.36, "0": -0.23, "−1": 0.19, "−2": 0.68, "−3": -1.53}, "states_in_hse06": [{"charge": "+4", "unpaired_electrons": 0, "lowest_of_the_charges_tried_at_fermi_levels": "below 2.60 eV", "formation_energy_in_r2scan_ev": -4.6, "correction_included_in_hse06_ev": 2.1, "bonds_of_the_added_C": "O at 1.25, O at 1.28, O at 1.31 Å", "unpaired_electrons_tried_in_either_method": [0], "starts": {"HSE06": 1, "r²SCAN": 11}, "largest_force_ev_per_angstrom": 0.023, "relaxed_positions_of_atoms_that_moved_over_0.15_angstrom": {"Al3": [5.61, 3.17, 0.51], "Al4": [5.19, 6.64, 3.13], "Al5": [2.09, 4.5, 8.89], "Al8": [2.5, 7.78, 4.87], "Al14": [4.89, 6.23, 6.32], "Al16": [9.56, 2.29, 7.78], "Al19": [2.19, 5.42, 3.68], "Al20": [5.03, 3.86, 8.38], "Al21": [10.34, 3.87, 3.59], "Al26": [5.62, 3.92, 4.94], "Hf32": [6.91, 1.55, 6.1], "Hf33": [4.31, 6.53, -0.53], "Hf39": [0.27, 5.12, 0.77], "O48": [2.6, 5.68, 0.9], "O50": [5.0, 7.12, 1.36], "O54": [5.67, 7.85, 9.98], "O56": [3.39, 4.32, 2.5], "O58": [2.03, 4.26, 5.0], "O59": [4.42, 4.56, 0.54], "O66": [5.33, 5.55, 9.01], "O69": [3.39, 6.71, 3.59], "O72": [0.78, 4.87, 2.73], "O79": [6.18, 2.72, 3.59], "O84": [0.35, 2.66, 1.19], "O89": [2.75, 6.09, 8.97], "O94": [4.31, 2.66, 4.93], "O95": [6.1, 8.18, 3.62], "O98": [8.81, 3.8, 2.8], "O102": [6.07, 7.37, 7.1], "O105": [3.21, 8.42, 10.12], "O109": [3.54, 9.21, 4.58], "O110": [5.46, 5.67, 4.69], "O112": [4.62, 4.49, 6.72], "C113": [3.43, 4.82, 1.36]}}, {"charge": "+3", "unpaired_electrons": 1, "carriers": "on or beside the defect", "formation_energy_in_r2scan_ev": -1.83, "correction_included_in_hse06_ev": 1.13, "bonds_of_the_added_C": "O at 1.33, O at 1.38, O at 1.38 Å", "atoms_with_most_spin": [{"atom": "C113", "spin": 0.62}, {"atom": "O56", "spin": 0.12, "from_the_added_atom_angstrom": 1.3, "bonds": "C at 1.33, Al at 1.89 Å"}], "other_minima": [{"uncorrected_energy_over_this_in_hse06_ev": 0.36, "unpaired_electrons": 1}], "unpaired_electrons_tried_in_either_method": [1], "starts": {"HSE06": 2, "r²SCAN": 22}, "largest_force_ev_per_angstrom": 0.014, "relaxed_positions_of_atoms_that_moved_over_0.15_angstrom": {"Al3": [5.59, 3.2, 0.48], "Al4": [5.15, 6.6, 3.11], "Al5": [2.09, 4.5, 8.88], "Al6": [5.75, 9.11, 7.13], "Al8": [2.48, 7.77, 4.86], "Al13": [7.73, 7.36, 3.45], "Al14": [4.87, 6.23, 6.31], "Al19": [2.29, 5.37, 3.6], "Al20": [5.02, 3.85, 8.4], "Al21": [10.35, 3.89, 3.58], "Al26": [5.63, 3.93, 4.92], "Hf31": [2.95, 3.14, 6.37], "Hf32": [6.89, 1.54, 6.09], "Hf33": [4.25, 6.48, -0.45], "Hf39": [0.35, 5.13, 0.76], "O48": [2.54, 5.67, 0.88], "O50": [5.0, 7.14, 1.38], "O54": [5.64, 7.82, 9.99], "O56": [3.53, 4.39, 2.56], "O58": [2.07, 4.29, 5.0], "O59": [4.41, 4.54, 0.47], "O65": [1.02, 4.03, 10.12], "O66": [5.32, 5.53, 9.05], "O69": [3.38, 6.76, 3.6], "O72": [0.81, 4.84, 2.74], "O79": [6.18, 2.74, 3.57], "O84": [0.35, 2.66, 1.18], "O89": [2.75, 6.09, 8.96], "O94": [4.33, 2.65, 4.93], "O95": [6.08, 8.16, 3.64], "O98": [8.82, 3.82, 2.8], "O102": [6.05, 7.35, 7.1], "O106": [1.18, 8.63, 3.73], "O109": [3.52, 9.23, 4.6], "O110": [5.45, 5.66, 4.69], "O111": [8.56, 6.62, 4.85], "O112": [4.62, 4.49, 6.74], "C113": [3.27, 4.56, 1.26]}}, {"charge": "+2", "unpaired_electrons": 0, "carriers": "on or beside the defect", "lowest_of_the_charges_tried_at_fermi_levels": "above 2.60 eV and below 3.63 eV", "formation_energy_in_r2scan_ev": -1.25, "correction_included_in_hse06_ev": 0.62, "bonds_of_the_added_C": "O at 1.30, O at 1.31, Al at 2.18 Å", "other_minima": [{"uncorrected_energy_over_this_in_hse06_ev": 0.34, "unpaired_electrons": 0}], "unpaired_electrons_tried_in_either_method": [0, 2], "starts": {"HSE06": 2, "r²SCAN": 28}, "largest_force_ev_per_angstrom": 0.017, "relaxed_positions_of_atoms_that_moved_over_0.15_angstrom": {"Al3": [5.53, 3.25, 0.62], "Al8": [2.6, 7.68, 5.0], "Al11": [8.01, 2.1, 3.25], "Al12": [4.62, 1.85, 3.28], "Al19": [2.24, 5.37, 3.56], "Al23": [8.0, 4.88, 1.77], "Al26": [5.37, 4.08, 5.02], "Hf33": [3.64, 6.71, 0.1], "O44": [5.44, 3.16, 9.86], "O49": [9.38, 5.97, 1.4], "O50": [4.97, 7.17, 1.57], "O53": [1.2, 6.45, 4.86], "O56": [4.77, 4.01, 3.11], "O58": [2.01, 4.13, 4.87], "O59": [4.18, 4.51, 1.1], "O61": [0.52, -0.09, 5.09], "O64": [4.76, -0.01, 2.97], "O67": [8.58, 1.47, 4.81], "O69": [3.51, 6.62, 3.74], "O72": [0.76, 4.84, 2.69], "O79": [6.38, 1.9, 3.75], "O81": [7.03, 3.73, 5.64], "O85": [4.79, 1.89, 1.4], "O89": [3.05, 6.0, 9.18], "O94": [4.5, 2.42, 5.07], "O98": [8.82, 3.67, 2.88], "O109": [3.58, 9.14, 4.69], "C113": [3.82, 4.48, 2.35]}}, {"charge": "+1", "unpaired_electrons": 1, "carriers": "on or beside the defect", "lowest_of_the_charges_tried_at_fermi_levels": "above 3.63 eV and below 3.87 eV", "formation_energy_in_r2scan_ev": 1.49, "correction_included_in_hse06_ev": 0.18, "bonds_of_the_added_C": "O at 1.38, O at 1.40, Al at 2.16, Al at 2.35 Å", "atoms_with_most_spin": [{"atom": "C113", "spin": 0.59}, {"atom": "O59", "spin": 0.1, "from_the_added_atom_angstrom": 1.4, "bonds": "C at 1.40, Al at 1.83, Hf at 2.33 Å"}], "other_minima": [{"uncorrected_energy_over_this_in_hse06_ev": 0.16, "unpaired_electrons": 1}], "unpaired_electrons_tried_in_either_method": [1], "starts": {"HSE06": 3, "r²SCAN": 29}, "largest_force_ev_per_angstrom": 0.016, "relaxed_positions_of_atoms_that_moved_over_0.15_angstrom": {"Al3": [5.54, 3.28, 0.61], "Al4": [5.16, 6.63, 3.26], "Al8": [2.54, 7.78, 5.02], "Al11": [8.03, 2.13, 3.24], "Al12": [4.64, 1.91, 3.24], "Al13": [7.75, 7.43, 3.45], "Al17": [-0.46, 1.42, 5.19], "Al19": [2.36, 5.44, 3.5], "Al23": [8.01, 4.9, 1.76], "O44": [5.48, 3.17, 9.85], "O45": [8.71, 0.99, 2.13], "O46": [9.39, 3.9, -0.27], "O56": [4.85, 3.81, 3.15], "O58": [2.12, 4.23, 4.85], "O59": [4.39, 4.63, 1.06], "O64": [4.76, -0.01, 2.93], "O67": [8.59, 1.55, 4.83], "O69": [3.4, 6.87, 3.73], "O72": [0.84, 4.86, 2.68], "O79": [6.41, 1.83, 3.73], "O81": [7.04, 3.75, 5.62], "O85": [4.8, 1.88, 1.35], "O89": [3.06, 5.99, 9.15], "O94": [4.56, 2.35, 5.12], "O98": [8.86, 3.71, 2.89], "O109": [3.51, 9.28, 4.75], "O110": [5.54, 5.84, 4.92], "C113": [4.08, 4.71, 2.43]}}, {"charge": "0", "unpaired_electrons": 0, "carriers": "on or beside the defect", "formation_energy_in_r2scan_ev": 4.6, "bonds_of_the_added_C": "O at 1.46, O at 1.56, Al at 2.05, Al at 2.09 Å", "unpaired_electrons_tried_in_either_method": [0, 2], "starts": {"HSE06": 2, "r²SCAN": 34}, "largest_force_ev_per_angstrom": 0.026, "relaxed_positions_of_atoms_that_moved_over_0.15_angstrom": {"Al8": [2.58, 7.6, 4.96], "Al11": [7.94, 2.16, 3.18], "Al12": [4.46, 2.14, 3.09], "Al13": [7.81, 7.49, 3.53], "Al14": [5.08, 6.27, 6.74], "Al18": [4.6, 0.11, 1.16], "Al19": [2.48, 5.1, 3.41], "Al23": [8.05, 4.92, 1.75], "Al26": [5.44, 4.2, 5.0], "O48": [1.98, 6.4, 0.86], "O56": [5.12, 4.67, 3.28], "O59": [4.34, 4.53, 1.04], "O64": [4.73, -0.02, 2.97], "O69": [3.48, 6.54, 3.79], "O71": [7.13, 6.1, 2.68], "O72": [0.84, 4.79, 2.68], "O79": [6.3, 1.99, 3.69], "O81": [7.06, 3.7, 5.67], "O85": [4.86, 1.81, 1.26], "O89": [3.06, 5.99, 9.18], "O94": [4.41, 2.61, 4.94], "O98": [8.87, 3.71, 2.87], "O109": [3.52, 9.11, 4.68], "O110": [5.91, 5.95, 5.2], "C113": [4.03, 4.1, 2.51]}}, {"charge": "−1", "unpaired_electrons": 1, "carriers": "on or beside the defect", "lowest_of_the_charges_tried_at_fermi_levels": "above 3.87 eV and below 3.88 eV", "formation_energy_in_r2scan_ev": 7.32, "correction_included_in_hse06_ev": 0.04, "bonds_of_the_added_C": "O at 1.40, Al at 2.02, Hf at 2.23, Hf at 2.58 Å", "atoms_with_most_spin": [{"atom": "C113", "spin": 0.68}, {"atom": "O59", "spin": 0.13, "from_the_added_atom_angstrom": 1.4, "bonds": "C at 1.40, Al at 1.81, Hf at 2.15 Å"}], "other_minima": [{"uncorrected_energy_over_this_in_hse06_ev": 0.25, "unpaired_electrons": 1}, {"uncorrected_energy_over_this_in_hse06_ev": 2.1, "unpaired_electrons": 1, "carriers": "some trapped elsewhere in the film"}], "unpaired_electrons_tried_in_either_method": [1, 3], "starts": {"HSE06": 3, "r²SCAN": 47}, "largest_force_ev_per_angstrom": 0.022, "relaxed_positions_of_atoms_that_moved_over_0.15_angstrom": {"Al11": [8.02, 2.19, 3.23], "Al19": [2.8, 4.76, 3.23], "Hf33": [3.59, 6.61, 0.11], "Hf37": [1.21, 9.23, 10.58], "Hf39": [0.6, 5.54, 0.74], "O48": [1.71, 7.22, 0.59], "O50": [4.96, 7.17, 1.54], "O56": [4.52, 3.93, 3.4], "O58": [2.08, 4.05, 4.79], "O59": [4.22, 4.6, 0.53], "O65": [0.99, 4.21, 10.09], "O72": [0.9, 4.89, 2.68], "O79": [6.39, 2.03, 3.72], "O81": [7.05, 3.72, 5.67], "O104": [1.81, 1.39, 10.22], "C113": [3.01, 4.76, 1.23]}}, {"charge": "−2", "unpaired_electrons": 0, "carriers": "on or beside the defect", "formation_energy_in_r2scan_ev": 10.5, "correction_included_in_hse06_ev": 0.33, "bonds_of_the_added_C": "O at 1.61, Al at 1.94, Al at 2.12, Hf at 2.26 Å", "unpaired_electrons_tried_in_either_method": [0, 2], "starts": {"HSE06": 1, "r²SCAN": 36}, "largest_force_ev_per_angstrom": 0.01, "relaxed_positions_of_atoms_that_moved_over_0.15_angstrom": {"Al2": [2.84, 1.4, 9.04], "Al5": [2.17, 4.29, 9.06], "Al6": [5.49, 9.3, 7.09], "Al8": [2.68, 7.45, 4.71], "Al10": [8.9, 7.27, 0.03], "Al11": [7.99, 2.12, 3.19], "Al12": [4.61, 2.03, 3.33], "Al13": [8.13, 7.21, 2.96], "Al19": [2.95, 4.7, 3.4], "Al21": [10.31, 3.8, 3.63], "Al22": [0.46, 2.91, 10.6], "Al24": [1.25, 2.13, 2.52], "Al26": [5.54, 4.13, 4.93], "Hf29": [8.37, -0.25, 9.05], "Hf30": [0.66, 10.58, 7.36], "Hf34": [2.57, 7.76, 8.06], "Hf36": [9.59, 9.84, 1.74], "Hf37": [1.3, 9.09, 10.77], "Hf39": [0.48, 5.65, 0.86], "O46": [9.3, 4.03, 0.02], "O47": [6.08, 10.15, 8.56], "O48": [1.95, 7.04, 0.72], "O49": [9.29, 6.18, 1.52], "O51": [9.29, 8.58, 3.28], "O52": [9.89, 9.75, 8.31], "O53": [1.15, 6.6, 5.11], "O55": [2.81, 1.56, 3.35], "O56": [4.56, 3.9, 3.45], "O57": [10.41, 6.05, 6.88], "O58": [2.12, 4.17, 4.95], "O60": [3.92, 9.24, 7.87], "O61": [0.26, -0.16, 5.34], "O65": [0.73, 4.6, 10.1], "O69": [3.6, 6.35, 3.61], "O72": [0.54, 4.98, 2.79], "O73": [3.52, 3.21, 8.35], "O74": [2.53, 1.2, 7.25], "O75": [1.29, 8.75, 6.76], "O79": [6.38, 2.01, 3.73], "O81": [7.14, 3.74, 5.64], "O82": [9.16, 8.33, 6.33], "O83": [0.85, 0.21, 2.47], "O84": [0.08, 2.16, 1.12], "O86": [9.28, -0.08, -0.07], "O89": [2.93, 5.95, 9.14], "O90": [5.82, 2.25, 7.56], "O91": [9.8, 6.32, 9.91], "O95": [6.39, 8.17, 3.56], "O98": [8.78, 3.66, 2.82], "O100": [1.52, 10.61, 9.39], "O102": [6.03, 7.68, 7.21], "O104": [2.04, 2.58, 10.03], "O109": [3.74, 8.92, 4.52], "O110": [5.83, 5.92, 4.97], "O111": [8.88, 6.42, 4.47], "C113": [1.69, 4.15, 2.04]}}, {"charge": "−3", "unpaired_electrons": 1, "carriers": "on or beside the defect", "formation_energy_in_r2scan_ev": 14.24, "correction_included_in_hse06_ev": 0.6, "bonds_of_the_added_C": "Al at 1.99, Al at 2.00, Al at 2.04, Hf at 2.28 Å", "atoms_with_most_spin": [{"atom": "C113", "spin": 0.71}], "other_minima": [{"uncorrected_energy_over_this_in_hse06_ev": 0.33, "unpaired_electrons": 1}], "unpaired_electrons_tried_in_either_method": [1], "starts": {"HSE06": 2, "r²SCAN": 43}, "largest_force_ev_per_angstrom": 0.024, "relaxed_positions_of_atoms_that_moved_over_0.15_angstrom": {"Al1": [4.56, 9.56, 9.58], "Al2": [2.76, 1.46, 9.09], "Al5": [2.18, 4.39, 8.99], "Al8": [2.83, 7.47, 4.77], "Al10": [8.87, 7.33, 0.06], "Al11": [8.09, 2.27, 3.26], "Al12": [4.6, 1.98, 3.3], "Al13": [7.76, 7.19, 3.42], "Al14": [5.33, 6.21, 6.47], "Al16": [9.34, 2.2, 7.97], "Al17": [-0.42, 2.09, 5.46], "Al18": [4.54, 0.27, 1.24], "Al19": [2.82, 4.66, 3.43], "Al20": [5.23, 3.87, 8.15], "Al21": [10.61, 4.06, 3.2], "Al22": [1.08, 3.4, 11.3], "Al24": [1.12, 1.65, 2.7], "Al28": [0.84, 5.13, 6.02], "Hf29": [8.34, -0.19, 9.23], "Hf30": [0.57, 10.56, 7.36], "Hf31": [3.07, 3.02, 6.4], "Hf33": [3.87, 6.6, -0.15], "Hf34": [2.61, 7.81, 7.71], "Hf35": [10.39, 7.31, 4.82], "Hf36": [9.39, 9.68, 1.89], "Hf37": [1.38, 9.24, 10.77], "Hf38": [1.84, 10.14, 4.37], "Hf39": [0.47, 6.05, 0.77], "Hf41": [9.69, 7.67, 8.03], "Hf42": [8.59, 4.93, 6.3], "O43": [7.16, 1.24, 10.28], "O46": [9.39, 4.01, 0.0], "O48": [2.07, 7.17, 0.66], "O49": [9.4, 6.15, 1.46], "O51": [9.13, 8.33, 3.43], "O52": [9.71, 9.74, 8.33], "O53": [1.69, 6.79, 6.03], "O55": [2.75, 1.37, 3.38], "O56": [4.37, 3.84, 3.39], "O57": [10.28, 6.07, 6.66], "O58": [2.12, 4.13, 4.98], "O61": [0.69, 0.61, 5.34], "O62": [10.04, 3.7, 5.59], "O63": [8.85, 3.85, 8.14], "O64": [5.21, 0.21, 2.93], "O65": [0.96, 4.84, 10.24], "O67": [8.58, 1.56, 4.84], "O68": [5.4, 9.81, 0.37], "O69": [3.47, 6.32, 3.56], "O70": [-0.26, 8.57, 0.76], "O72": [0.21, 5.73, 4.33], "O73": [3.55, 3.38, 8.37], "O74": [2.48, 1.33, 7.33], "O75": [1.95, 9.39, 6.37], "O80": [7.79, 8.3, 1.18], "O82": [10.06, 8.64, 6.26], "O83": [0.63, -0.05, 2.81], "O84": [0.39, 2.14, 1.18], "O86": [9.33, -0.16, 0.11], "O88": [4.0, 7.28, 6.18], "O91": [9.86, 6.4, 9.85], "O92": [-0.16, 1.8, 7.2], "O96": [9.58, 1.64, 9.54], "O97": [4.29, 0.75, 9.63], "O99": [2.69, 10.25, 1.04], "O100": [1.39, 10.71, 9.37], "O102": [6.37, 7.68, 7.18], "O104": [2.07, 2.73, 10.07], "O105": [3.1, 8.55, 9.95], "O106": [1.27, 8.27, 3.98], "O107": [0.87, 8.2, 8.75], "O108": [0.19, 2.6, 3.84], "O109": [3.62, 9.05, 4.31], "O110": [5.81, 5.77, 4.75], "O111": [8.46, 6.38, 4.84], "O112": [4.6, 4.4, 6.35], "C113": [1.39, 4.41, 2.07]}}, {"charge": "−4", "unpaired_electrons": 0, "carriers": "on or beside the defect", "lowest_of_the_charges_tried_at_fermi_levels": "above 3.88 eV", "formation_energy_in_r2scan_ev": 16.58, "correction_included_in_hse06_ev": 1.28, "bonds_of_the_added_C": "Al at 1.94, Al at 1.97, Al at 1.98, Hf at 2.19 Å", "unpaired_electrons_tried_in_either_method": [0], "starts": {"HSE06": 1, "r²SCAN": 26}, "largest_force_ev_per_angstrom": 0.03, "relaxed_positions_of_atoms_that_moved_over_0.15_angstrom": {"Al1": [4.56, 9.54, 9.57], "Al2": [2.75, 1.45, 9.09], "Al5": [2.14, 4.36, 9.0], "Al8": [2.82, 7.48, 4.76], "Al10": [8.93, 7.32, 0.08], "Al11": [8.1, 2.27, 3.28], "Al12": [4.59, 1.99, 3.29], "Al13": [7.8, 7.22, 3.34], "Al14": [5.33, 6.21, 6.47], "Al16": [9.31, 2.2, 7.97], "Al17": [-0.45, 2.06, 5.49], "Al19": [2.79, 4.67, 3.36], "Al20": [5.2, 3.87, 8.15], "Al21": [10.65, 4.0, 3.14], "Al22": [1.01, 3.31, 11.32], "Al25": [8.75, 5.01, 9.5], "Al28": [0.83, 5.1, 6.0], "Hf29": [8.31, -0.2, 9.22], "Hf30": [0.56, 10.51, 7.37], "Hf31": [3.05, 3.02, 6.39], "Hf33": [3.87, 6.59, -0.14], "Hf34": [2.6, 7.8, 7.7], "Hf35": [10.4, 7.28, 4.81], "Hf36": [9.44, 9.71, 1.9], "Hf37": [1.38, 9.22, 10.78], "Hf38": [1.82, 10.17, 4.35], "Hf39": [0.55, 5.94, 0.84], "Hf41": [9.69, 7.65, 8.05], "Hf42": [8.58, 4.93, 6.29], "O43": [7.12, 1.25, 10.26], "O46": [9.38, 3.99, 0.01], "O47": [6.1, 10.12, 8.61], "O48": [2.07, 7.17, 0.65], "O51": [9.17, 8.37, 3.44], "O52": [9.69, 9.71, 8.33], "O53": [1.68, 6.77, 6.01], "O55": [2.76, 1.39, 3.39], "O56": [4.37, 3.85, 3.38], "O57": [10.28, 6.05, 6.66], "O58": [2.13, 4.13, 4.97], "O61": [0.66, 0.57, 5.36], "O62": [10.01, 3.66, 5.65], "O63": [8.85, 3.85, 8.15], "O64": [5.22, 0.21, 2.93], "O65": [0.9, 4.78, 10.24], "O67": [8.55, 1.53, 4.86], "O68": [5.43, 9.79, 0.37], "O70": [-0.25, 8.66, 0.77], "O72": [0.18, 5.67, 4.33], "O73": [3.53, 3.36, 8.38], "O74": [2.47, 1.32, 7.32], "O75": [1.95, 9.36, 6.37], "O76": [8.03, 8.22, 9.46], "O82": [10.06, 8.6, 6.27], "O83": [0.66, 0.03, 2.81], "O84": [0.28, 2.0, 1.11], "O86": [9.18, -0.2, 0.13], "O88": [4.0, 7.28, 6.18], "O91": [9.88, 6.41, 9.87], "O92": [-0.17, 1.77, 7.23], "O96": [9.54, 1.59, 9.54], "O97": [4.28, 0.73, 9.63], "O99": [2.72, 10.23, 1.05], "O100": [1.39, 10.69, 9.37], "O101": [7.98, 1.14, 7.47], "O102": [6.37, 7.67, 7.18], "O104": [2.05, 2.7, 10.08], "O105": [3.12, 8.54, 9.95], "O106": [1.26, 8.27, 3.97], "O107": [0.88, 8.21, 8.74], "O108": [0.13, 2.55, 3.89], "O109": [3.6, 9.06, 4.3], "O110": [5.81, 5.76, 4.77], "O111": [8.46, 6.38, 4.81], "O112": [4.58, 4.4, 6.36], "C113": [1.4, 4.31, 2.05]}}]}